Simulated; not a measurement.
{"formula": "CaPt2Cu3", "space_group": "P6/mmm", "property": "optical response and colour of a metal", "method": {"name": "r²SCAN", "program": "dft", "known_error": "In our tests on 21 metals, its reflectance near 633 nm missed the measured one by 4 percentage points in the median, but by 19 to 28 in copper, TiN and AuAl₂, and in an earlier test by 38 in VN."}, "notes": ["The spectrum is that of independent particles, without local fields or spin–orbit coupling. The free electrons' damping isn't calculated, but taken as 0.1 eV. The transitions between bands are smeared by 0.1 eV, and their lifetimes, which would smooth peaks and dips, are left out.", "A reflectance is a flat surface's at normal incidence, and the colour is that of its mirror reflection in daylight. They and ε are means over polarisations. The film is free-standing and has that mean ε, and the sunlight is AM1.5G. The sphere is far smaller than the wavelength, and a value for a range is a mean over photon energy.", "r²SCAN puts the filled d bands of Cu too high, so any transitions from them begin too low, in a true metal by some tenths of an eV.", "The lowest plasmon is taken as the first energy at which ε₁ rises through zero with an ε₂ under 2, or under 5 if that zero is sharp. The strongest peak of energy loss can lie far higher."], "values": {"unscreened_plasma_energy_of_free_electrons_eV": 5.44, "least_unscreened_plasma_energy_over_polarisations_eV": 5.05, "polarisation_of_plasmon_and_onset": "along c", "lowest_plasmon_eV": 7.15, "interband_onset_eV": null, "reflectance_percent": {"450 nm": 47, "550 nm": 54, "633 nm": 59, "650 nm": 60}, "permittivity_at_633_nm": {"ε1": -6.2, "ε2": 13}, "interband_ε2": {"0.5 eV": 55, "0.75 eV": 52, "1 eV": 21, "1.25 eV": 17, "1.5 eV": 18, "2 eV": 13, "3 eV": 9.4, "5 eV": 5.2}, "plasmonic_quality_−ε1/ε2_at_633_nm": 0.46, "colour_CIELAB": {"L*": 78, "a*": 2, "b*": 8, "C*": 8}, "sunlight_absorbed_by_an_opaque_piece_percent": 38, "daylight_through_a_10_nm_film_percent": 35, "width_of_hyperbolic_range_eV": 0.0, "absorption_of_a_small_sphere_in_water_um2_per_um3": {"400 to 700 nm": 22, "700 to 1350 nm": 6.0}, "mean_interband_ε2_from_800_to_2500_nm": 32}, "structure": {"cell": {"a": 5.143, "c": 4.202}, "sites": [["Ca", "1a", 0, 0, 0], ["Pt", "2c", "1/3", "2/3", 0], ["Cu", "3g", 0.5, 0, 0.5]], "relaxed_in": "r²SCAN", "starting_structure": "a calculated one from the Open Quantum Materials Database"}, "ground_state": {"method": "r²SCAN", "program": "dft", "energy_above_hull_meV_per_atom": 75, "magnetic_order": "none"}, "notes_on_the_results": {"notes": ["The free electrons' plasma energy is 5.44 eV (5.1 across c and 6.2 along c). The plasmon is given for light polarised along c, where the crystal conducts best. With the transitions between bands, the lowest plasmon lies at 7.15 eV, where that polarisation's ε₁ rises through zero and ε₂, with the free electrons' part, is 1.6. By axis, the lowest plasmons are: none under 8 eV (a zero at 2.68 eV is too damped) across c and 7.15 eV along c.", "Up to 8 eV, the mean ε₂ of the transitions between bands has local peaks of 69 at 0.6 eV and 5.5 at 6.0 eV. For light polarised along c, the ε₂ of the transitions between bands is already over 1 at 0.3 eV, the lowest energy that is looked at, so no onset is given. A clear window, in which it stays under 1 just above the plasmon, is looked for only where the plasmon lies under 5 eV.", "At 633 nm, by axis, ε is −3.3 + 15i across c and −12 + 11i along c. Depending on the polarisation, it reflects 53% across c and 71% along c, a contrast of 17 points by the unrounded values.", "The absorption of a small sphere of it in water has no strong, clear peak between 0.5 and 5 eV, but rises to 91 μm² per μm³ by 5 eV. The sphere's plasmon needs ε₁ near −3.5 and a small ε₂.", "From 2.69 eV to 3.68 eV, ε₁ is negative for one polarisation and positive for another, and that is the widest of several such stretches. But to count as hyperbolic it has to be larger in size than ε₂ in both, and no such range is 0.05 eV wide. Within that stretch it comes nearest at 2.92 eV, where ε is 1.6 + 9.6i across c and −5.3 + 7.8i along c."]}, "run_times": {"this_property": ["r²SCAN single point with independent-particle optics (6 atoms, 810 k-points, 98 bands, k·p interpolation between the k-points): 74 s on 4 vCPUs (AMD EPYC)."]}}